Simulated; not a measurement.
{"formula": "AcScUO6", "space_group": "P-31c", "property": "orbital make-up of the electronic states", "method": {"name": "r²SCAN, with Löwdin's projections of the states", "program": "our DFT code", "known_error": "In our tests on 61 crystals, our DFT code and VASP agreed within 0.05 eV on a centre and 1 point on a share nine times in ten, but another choice of orbitals often changes a share by 10 to 60% of itself, and typically moves a centre by 0.1 eV, or by 0.3 for an early metal's d and 0.7 for a metal's p."}, "notes": ["Our DFT code projects the states on free atoms' orbitals, made orthogonal by Löwdin's method, and our own script averages over energy, so counts and shares are approximate.", "A shell's centre is the mean energy of the middle 80% of its filled states, over all its element's atoms, and its marks are the means around their 10% and 90% points. Its count includes its share of the bonds, so a formally empty shell has one too.", "What a shell has below the lowest energy that is counted, as in the 2s bands of N, O and F, is left out, so its count can be short.", "Energies are from the valence-band top, and states are counted down to −12 eV. A shell may have gaps between its marks, so its centre is a mean and needn't be a level. Weight in a distant band can pull a mark far out, and the centre too.", "In reality the 5f states of U are much changed by spin–orbit coupling and by correlation, which are left out, so their figures are only a rough guide.", "The shares of the highest filled and the lowest empty state are means over any states that are degenerate with them. Those within 0.3 eV can differ, since a flatter band nearby can outweigh that state.", "The rest of the states lies in shells that aren't named, such as most elements' outer s, or in no orbital, as between the atoms. Most metals' empty p shells aren't projected on, so their neighbours' counts and shares take in part of that weight.", "The d shells of Sc, Ac and U are wide enough to take in part of the neighbours' states, so their weight in the filled states can be too high.", "The f shell of Ac is empty in the free atom, so its count is mixed in from other states, and its weight in the filled states depends much on the projection.", "The remaining notes are on the crystal's structure and ground state.", "Where empty 5f levels set the gap, that in r²SCAN can be far narrower than a hybrid functional's, and we haven't tested it against measurement.", "With spin–orbit coupling a gap in r²SCAN is usually too narrow, so it needn't be nearer the real one than the gap without."], "values": {"filled_shells": {"Sc 3d": {"electrons_per_atom": 1.2, "centre_eV": -2.29, "lower_mark_eV": -3.4, "upper_mark_eV": -0.9}, "Ac 6d": {"electrons_per_atom": 0.9, "centre_eV": -2.43, "lower_mark_eV": -3.5, "upper_mark_eV": -0.8}, "Ac 5f": {"electrons_per_atom": 0.4, "centre_eV": -1.76, "lower_mark_eV": -3.3, "upper_mark_eV": -0.5}, "U 6d": {"electrons_per_atom": 1.7, "centre_eV": -3.12, "lower_mark_eV": -3.6, "upper_mark_eV": -2.0}, "U 5f": {"electrons_per_atom": 2.4, "centre_eV": -1.71, "lower_mark_eV": -2.8, "upper_mark_eV": -0.5}, "O 2p": {"electrons_per_atom": 4.7, "centre_eV": -1.93, "lower_mark_eV": -3.4, "upper_mark_eV": -0.5}}, "shares_within_0.3_eV_of_the_valence_band_top_percent": {"O 2p": 83, "U 5f": 7, "Ac 5f": 1, "Ac 6d": 1, "Sc 3d": 1, "the rest": 8}, "shares_within_0.3_eV_of_the_conduction_band_bottom_percent": {"U 5f": 97, "O 2p": 2}, "shares_of_the_highest_filled_state_percent": {"O 2p": 89, "U 5f": 4, "Ac 5f": 1, "the rest": 6}, "shares_of_the_lowest_empty_state_percent": {"U 5f": 99, "Ac 6d": 1}}, "structure": {"cell": {"a": 5.606, "c": 10.471}, "sites": [["Sc", "2c", "1/3", "2/3", 0.25], ["Ac", "2b", 0, 0, 0], ["U", "2d", "2/3", "1/3", 0.25], ["O", "12i", 0.004, 0.3694, 0.6443]], "relaxed_in": "r²SCAN", "starting_structure": "a calculated one from the Alexandria database"}, "ground_state": {"method": "r²SCAN", "program": "our DFT code", "energy_above_hull_meV_per_atom": 0, "magnetic_order": "none"}, "run_times": {"this_property": ["Our DFT code, r²SCAN single point with density of states (18 atoms, 75 k-points, 864-point k-mesh for the density of states): 39 s on 16 vCPUs (Intel Xeon)."]}}